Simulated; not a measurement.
{"formula": "BaCaCuSb2", "space_group": "Cmc2_1", "property": "band gap", "method": {"name": "HSE06, without phonons or spin–orbit coupling", "program": "dft", "known_error": "In our tests HSE06 closed several narrow gaps, of up to 0.3 eV, and an optical one of 0.75 eV. A zero can also be false where the real crystal has a lower symmetry."}, "values": {"band_gap_eV": 0.0, "band_gap_with_spin_orbit_eV": null}, "structure": {"cell": {"a": 4.635, "b": 17.874, "c": 7.236}, "sites": [["Ba", "4a", 0, 0.207, 0], ["Ca", "4a", 0, 0.0131, 0.2617], ["Cu", "4a", 0, 0.4159, 0.1162], ["Sb", "4a", 0, 0.1497, 0.5297], ["Sb", "4a", 0, 0.441, 0.4859]], "relaxed_in": "r²SCAN+rVV10", "starting_structure": "a calculated one from the Open Quantum Materials Database"}, "ground_state": {"method": "r²SCAN+rVV10", "program": "dft", "energy_above_hull_meV_per_atom": 87, "band_gap_eV": 0.0, "band_gap_with_spin_orbit_eV": 0.0, "magnetic_order": "none"}, "notes_on_the_results": {"notes": ["HSE06 with spin–orbit coupling wasn't run, since so plain a metal would have no gap with it either."]}, "run_times": {"this_property": ["HSE06 single point with band energies (10 atoms, 48 k-points, bands at 4 k-points): 58 s on 16 vCPUs (Intel Xeon)."]}}